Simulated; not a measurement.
{"formula": "Cr", "space_group": "Pm-3n", "property": "relaxed structure and formation energy", "method": {"name": "r²SCAN", "program": "dft", "known_error": "On elements in our tests, it missed measured volumes by 1.5% on average. Its competing phases and elements may have used one too. Put on one zero, their energies agreed within 0.13 meV per atom in nine of ten, but about one magnetic run in fifty ended in another state."}, "notes": ["A learned potential took the relaxation's first steps, and DFT finished it. No distortion of lower symmetry was looked for, except any that an order of spins or orbitals brings, so the crystal may be unstable against one.", "The hull is built from a list of measured and predicted phases of these elements, in the same method. Most of those were relaxed by a learned potential and then loosely by DFT, which in a few left the potential's cell as it was.", "In our tests the cohesive energies of 22 transition metals missed by 0.4 eV per atom on average, and a compound carries its elements' errors in proportion.", "The states at the Fermi level are averaged over about 0.1 eV.", "A label such as Cr1 counts that element's sites, in the structure's order.", "A real form can lie above another if it is made at high pressure or temperature. DFT can also misrank two forms, as r²SCAN puts rutile above anatase, and hcp Co above bcc."], "values": {"formation_energy_eV_per_atom": 0.355, "energy_above_hull_meV_per_atom": 355, "cohesive_energy_eV_per_atom": 3.13, "band_gap_eV": 0.0, "states_at_fermi_level_per_eV_per_atom": 0.46, "unenhanced_sommerfeld_coefficient_mJ_per_K2_per_mol_of_atoms": 1.08, "density_g_per_cm3": 7.54, "volume_Å3_per_atom": 11.46, "magnetic_order": "none", "dimensions_of_bonding": 3, "is_polar": false, "nearest_neighbours_Å": {"Cr–Cr": 2.25}, "neighbours": {"Cr1": "12 Cr at 2.52 Å [icosahedron]", "Cr2": "14 Cr (2 at 2.25, 4 at 2.52 and 8 at 2.76 Å)"}}, "measured": ["Measured on Cr (bcc, Im-3m): Sommerfeld coefficient 1.4 mJ/(K²·mol of atoms).", "Measured on Cr (Im-3m): band gap 0 eV (a metal, no gap).", "Measured on Cr (bcc, Im-3m): band gap 0 eV (a metal, no gap).", "Measured on Cr (Im-3m): cohesive energy 396.6 kJ/mol (298 K).", "Measured on Cr (Im-3m): cohesive energy 4.03 eV per atom (heat of sublimation).", "Measured on Cr (bcc, Im-3m): cohesive energy 95 kcal/mol (heat of sublimation).", "Measured: density 7.152 g/cm³ (Cr3Si type).", "Measured on Cr (Im-3m): volume 11.99 Å³/atom (diffraction)."], "structure": {"cell": {"a": 4.509}, "sites": [["Cr", "2a", 0, 0, 0], ["Cr", "6c", 0.25, 0, 0.5]], "relaxed_in": "r²SCAN", "before_relaxation": {"source": "a calculated one from the Materials Project", "space_group": "Pm-3n", "cell": {"a": 4.512}, "sites": [["Cr", "2a", 0, 0, 0], ["Cr", "6c", 0.25, 0, 0.5]]}}, "notes_on_the_results": {"notes": ["The formation energy is relative to antiferromagnetic bcc Cr.", "Another structure of this formula, a measured one (COD 5000220) in space group Im-3m, lies 355 meV per atom below the crystal. That structure has a formation energy of 0.000 eV per atom and 13.0 Å³ per atom, and is listed with 1 atom in its primitive cell. On its own mesh of k-points, that structure's gap is zero in r²SCAN.", "The relaxed crystal is itself among the listed phases, one from the Materials Project, and the Materials Project or the COD lists a sample in its space group.", "This is the lowest state found from nine collinear starts. With the two compared states relaxed and with the full k-points, the best magnetic state is antiferromagnetic, with moments of up to 2.8 μB, and lies 36 meV per Cr higher."]}, "run_times": {"relaxation_and_ground_state": ["r²SCAN single point, 12 runs: from 4 s to 33 s (both of those: 8 atoms, 500 k-points, spin-polarised, light settings) on 4 vCPUs, summing to 2.9 min.", "r²SCAN relaxation, 3 runs (8 atoms, 500 k-points): from 8 s (5 steps) to 20 s (spin-polarised, 6 steps) on 4 vCPUs (Intel Xeon), summing to 48 s.", "r²SCAN relaxation (8 atoms, 500 k-points, spin-polarised, 8 steps): 25 s on 16 vCPUs (AMD EPYC).", "r²SCAN single point (8 atoms, 500 k-points, spin-polarised, light settings): 47 s on 4 vCPUs (Intel Xeon 6975P-C).", "r²SCAN single point with band energies, 2 runs (8 atoms, 500 k-points, bands at 118 k-points): 12 to 16 s each on 4 vCPUs (Intel Xeon).", "Together these used 26 vCPU-minutes."]}}